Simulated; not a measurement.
{"formula": "Y5GeSe5", "space_group": "C2/m", "property": "optical response and colour of a metal", "method": {"name": "r²SCAN+rVV10", "program": "dft", "known_error": "In our tests on 21 metals, its reflectance near 633 nm missed the measured one by 4 percentage points in the median, but by 19 to 28 in copper, TiN and AuAl₂, and in an earlier test by 38 in VN."}, "notes": ["The spectrum is that of independent particles, without local fields or spin–orbit coupling. The free electrons' damping isn't calculated, but taken as 0.1 eV. The transitions between bands are smeared by 0.1 eV, and their lifetimes, which would smooth peaks and dips, are left out.", "A reflectance is a flat surface's at normal incidence, and the colour is that of its mirror reflection in daylight. They and ε are means over polarisations. The film is free-standing and has that mean ε, and the sunlight is AM1.5G. The sphere is far smaller than the wavelength, and a value for a range is a mean over photon energy. The dip is the lowest clear local minimum from 390 to 750 nm, and its place is only rough.", "The lowest plasmon is taken as the first energy at which ε₁ rises through zero with an ε₂ under 2, or under 5 if that zero is sharp. The strongest peak of energy loss can lie far higher."], "values": {"unscreened_plasma_energy_of_free_electrons_eV": 2.9, "least_unscreened_plasma_energy_over_polarisations_eV": 2.59, "polarisation_of_plasmon_and_onset": "in the direction in which the crystal conducts best", "lowest_plasmon_eV": 1.08, "interband_onset_eV": null, "width_of_clear_window_above_plasmon_eV": 0.31, "reflectance_percent": {"450 nm": 24, "550 nm": 23, "633 nm": 28, "650 nm": 28}, "permittivity_at_633_nm": {"ε1": 5.9, "ε2": 6.2}, "dip_in_reflectance": {"wavelength_nm": 520, "reflectance_percent": 22}, "interband_ε2": {"0.5 eV": 2.3, "0.75 eV": 1.3, "1 eV": 3.1, "1.25 eV": 1.3, "1.5 eV": 2.4, "2 eV": 5.8, "3 eV": 4.2, "5 eV": 6.8}, "colour_CIELAB": {"L*": 56, "a*": 6, "b*": 0, "C*": 6}, "sunlight_absorbed_by_an_opaque_piece_percent": 71, "daylight_through_a_10_nm_film_percent": 62, "width_of_hyperbolic_range_eV": 0.0, "absorption_of_a_small_sphere_in_water_um2_per_um3": {"400 to 700 nm": 9.8, "700 to 1350 nm": 7.9}, "mean_interband_ε2_from_800_to_2500_nm": 2.0}, "structure": {"cell": {"a": 12.917, "b": 5.745, "c": 8.133, "beta": 108.43}, "sites": [["Y", "2a", 0, 0, 0], ["Y", "4i", 0.3376, 0, 0.6692], ["Y", "4i", 0.3407, 0, 0.1708], ["Ge", "2b", 0, 0.5, 0], ["Se", "2d", 0, 0.5, 0.5], ["Se", "4i", 0.1701, 0, 0.3344], ["Se", "4i", 0.1696, 0, 0.8358]], "relaxed_in": "r²SCAN+rVV10", "starting_structure": "a calculated one from the Alexandria database"}, "ground_state": {"method": "r²SCAN+rVV10", "program": "dft", "energy_above_hull_meV_per_atom": 0, "magnetic_order": "none"}, "notes_on_the_results": {"notes": ["The free electrons' plasma energy is 2.90 eV (3.2 along b, 2.9 at 53° from c and 2.6 at 34° from a). The plasmon is given for light polarised in the direction in which the crystal conducts best. With the transitions between bands, the lowest plasmon lies at 1.08 eV, where that polarisation's ε₁ rises through zero and ε₂, with the free electrons' part, is 1.1.", "Up to 8 eV, the mean ε₂ of the transitions between bands has local peaks of 3.1 at 1.0 eV, 6.1 at 1.9 eV, 7.7 at 4.1 eV and 7.9 at 5.4 eV. For light polarised in the direction in which the crystal conducts best, the ε₂ of the transitions between bands is already over 1 at 0.3 eV, the lowest energy that is looked at, so no onset is given. But it falls under 1 higher up. Counting only energies below 5 eV, it stays there longest from 0.68 eV, and that stretch ends at 1.39 eV. It stays under 1 from the plasmon up to 1.39 eV, which is a clear window of 0.31 eV.", "At 633 nm, by axis, ε is 4.7 + 4.5i along b, 5.1 + 8.9i at 5° from c and 7.9 + 5.1i nearly perpendicular to the bc plane. Depending on the polarisation, the reflectance runs from 23 to 34%, a contrast of 11 points.", "Between 0.5 and 5 eV, a small sphere of it in water absorbs with its most prominent peak at 0.94 eV, where its cross-section for each volume is 33 μm² per μm³ and ε is −3.5 + 1.6i for the polarisation that absorbs most. The sphere's plasmon needs ε₁ near −3.5 and a small ε₂.", "From 6.75 eV to 7.34 eV, ε₁ is negative for one polarisation and positive for another, and that is the widest of several such stretches. But to count as hyperbolic it has to be larger in size than ε₂ in both, and no such range is 0.05 eV wide. Within that stretch it comes nearest at 7.11 eV, where ε is −0.62 + 6.5i at 30° from c and 0.73 + 7.7i at 48° from a."]}, "run_times": {"this_property": ["r²SCAN+rVV10 single point with independent-particle optics (11 atoms, 240 k-points, 180 bands, k·p interpolation between the k-points): 65 s on 16 vCPUs (AMD EPYC)."]}}